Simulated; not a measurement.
{"formula": "ZrVO4", "space_group": "I4_1/a", "property": "electric field gradients and quadrupole couplings", "method": {"name": "r²SCAN+U (U = 1 eV on V)", "program": "dft", "known_error": "In our tests on 74 crystals, none a known magnet or with a U, 83 quadrupole couplings lay typically 10% from the measured ones, but small ones can be far off, and in four salts with nearly degenerate d orbitals Fe's Mössbauer splittings were mostly 1.6 to 3 times too large."}, "notes": ["The gradients are for atoms at rest. Vzz is the tensor's principal value of largest size. A coupling is the size of eQVzz/h, for the isotope's tabulated quadrupole moment Q (Stone, IAEA, INDC(NDS)-0833, 2021).", "The gradients are those of the magnetic state, whose order, uneven filling of the orbitals or slight distortion can give a site a gradient or an asymmetry that the structure's symmetry forbids. Where it makes a site's atoms differ, the largest is given. An NQR line leaves out the hyperfine field of that order, which would split it.", "The remaining notes are on the crystal's structure and ground state.", "r²SCAN+U can choose the wrong magnetic order, or give one to a crystal that really has none.", "A U can give moments to a compound with one d electron that really has none, as it does the metal SrVO₃, and VO₂, whose ions really pair."], "caution": "Some of these results are doubtful; see the notes after them.", "structure": {"origin_choice": 2, "cell": {"a": 4.93, "c": 10.532}, "sites": [["Zr", "4a", 0, 0.25, 0.125], ["V", "4b", 0, 0.25, 0.625], ["O", "16f", 0.1773, 0.0194, 0.2927]], "relaxed_in": "r²SCAN+U (U = 1 eV on V)", "starting_structure": "a calculated one from the Alexandria database"}, "values": {"sites": {"Zr": {"Vzz_1e21_V_per_m2": 1.4, "asymmetry": 0.0, "isotope": "91Zr", "quadrupole_coupling_size_MHz": 5.96, "highest_NQR_line_MHz": 1.79}, "V": {"Vzz_1e21_V_per_m2": -2.32, "asymmetry": 0.0, "Vzz_axis": "along c", "isotope": "51V", "quadrupole_coupling_size_MHz": 2.92, "highest_NQR_line_MHz": 0.625}, "O": {"Vzz_1e21_V_per_m2": -3.13, "asymmetry": 0.95, "isotope": "17O", "quadrupole_coupling_size_MHz": 1.94, "highest_NQR_line_MHz": 0.516}}}, "ground_state": {"method": "r²SCAN+U", "program": "dft", "energy_above_hull_meV_per_atom": 29, "magnetic_order": "ferromagnetic", "kind_of_order_is_decided_in_this_method": false}, "notes_on_the_results": {"notes": ["By Löwdin's projections, V's d orbitals hold 3.18 electrons, and dxy + dx²−y² − (dxz + dyz)/2 − dz² is −0.50, with z along the axis of Vzz. These counts move charge from anions to cations, so they compare only between sites with like neighbours, and to about 0.03 electron. A positive imbalance makes Vzz more positive, but uneven p orbitals, which aren't counted, often outweigh it.", "Where the asymmetry is near 1, Vzz's sign and axis say little.", "The remaining notes are on the crystal's structure and ground state.", "Another structure of this formula, one from Alexandria in space group P2/c, lies 23 meV per atom below the crystal.", "The magnetic order is undecided, since the lowest states are too close to rank with confidence.", "The gap depends on the order: in r²SCAN+U and on the same k-points, another state, with opposed spins and no net moment, has a gap that is 0.26 eV wider.", "The electrons with a U may settle in several states, and this is the lowest that a search found in this cell."]}, "run_times": {"this_property": ["r²SCAN+U single point with electric field gradients (12 atoms, 288 k-points, spin-polarised): 31 s on 4 vCPUs (AMD EPYC).", "r²SCAN+U single point (12 atoms, 288 k-points, spin-polarised): 31 s on 4 vCPUs (AMD EPYC).", "Together these used 4.1 vCPU-minutes."]}}